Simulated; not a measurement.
{"formula": "TaNbPt2Ga2", "space_group": "Pm", "property": "orbital make-up of the electronic states", "method": {"name": "r²SCAN, with Löwdin's projections of the states", "program": "our DFT code", "known_error": "In our tests on 61 crystals, our DFT code and VASP agreed within 0.05 eV on a centre and 1 point on a share nine times in ten, but another choice of orbitals often changes a share by 10 to 60% of itself, and typically moves a centre by 0.1 eV, or by 0.3 for an early metal's d and 0.7 for a metal's p."}, "notes": ["Our DFT code projects the states on free atoms' orbitals, made orthogonal by Löwdin's method, and our own script averages over energy, so counts and shares are approximate.", "A shell's centre is the mean energy of the middle 80% of its filled states, over all its element's atoms, and its marks are the means around their 10% and 90% points. Its count includes its share of the bonds, so a formally empty shell has one too.", "Energies are from the valence-band top, and states are counted down to −12 eV, or −17 for Ta 5d, Nb 4d, Ga 4s and Ga 4p. A shell may have gaps between its marks, so its centre is a mean and needn't be a level. Weight in a distant band can pull a mark far out, and the centre too.", "The shares of the highest filled and the lowest empty state are means over any states that are degenerate with them. Those within 0.3 eV can differ, since a flatter band nearby can outweigh that state.", "The rest of the states lies in shells that aren't named, such as most elements' outer s, or in no orbital, as between the atoms. Most metals' empty p shells aren't projected on, so their neighbours' counts and shares take in part of that weight.", "These states are calculated without spin–orbit coupling, which would split Pt 5d and Ta 5d.", "The remaining notes are on the crystal's structure and ground state.", "In an intermetallic compound, boride, carbide or silicide of a transition metal, the gap in r²SCAN can be too wide as well as too narrow.", "With spin–orbit coupling a gap in r²SCAN is usually too narrow, so it needn't be nearer the real one than the gap without."], "caution": "The crystal's structure or ground state is in some doubt; see the notes after the results.", "values": {"filled_shells": {"Ta 5d": {"electrons_per_atom": 3.8, "centre_eV": -2.41, "lower_mark_eV": -5.8, "upper_mark_eV": -0.5}, "Nb 4d": {"electrons_per_atom": 4.1, "centre_eV": -2.27, "lower_mark_eV": -5.7, "upper_mark_eV": -0.5}, "Pt 5d": {"electrons_per_atom": 8.7, "centre_eV": -4.34, "lower_mark_eV": -5.6, "upper_mark_eV": -3.0}, "Ga 4s": {"electrons_per_atom": 1.2, "centre_eV": -6.54, "lower_mark_eV": -8.5, "upper_mark_eV": -2.5}, "Ga 4p": {"electrons_per_atom": 2.5, "centre_eV": -2.61, "lower_mark_eV": -5.8, "upper_mark_eV": -0.4}}, "shares_within_0.3_eV_of_the_valence_band_top_percent": {"Ga 4p": 68, "Nb 4d": 9, "Ta 5d": 9, "Pt 5d": 8, "the rest": 6}, "shares_within_0.3_eV_of_the_conduction_band_bottom_percent": {"Nb 4d": 58, "Ta 5d": 32, "Ga 4p": 6, "Pt 5d": 2, "the rest": 2}, "shares_of_the_highest_filled_state_percent": {"Ga 4p": 81, "Pt 5d": 8, "Nb 4d": 4, "Ta 5d": 1, "the rest": 6}, "shares_of_the_lowest_empty_state_percent": {"Nb 4d": 69, "Ta 5d": 29, "the rest": 1}}, "structure": {"cell": {"a": 8.517, "b": 4.259, "c": 12.776, "beta": 109.47}, "sites": [["Ta", "1a", 0, 0, 0], ["Ta", "1a", 0.2501, 0, 0.5001], ["Ta", "1a", 0.5, 0, 1], ["Ta", "1b", 0.125, 0.5, 0.75], ["Nb", "1a", 0.7499, 0, 0.5], ["Nb", "1b", 0.3751, 0.5, 0.25], ["Nb", "1b", 0.625, 0.5, 0.75], ["Nb", "1b", 0.875, 0.5, 0.25], ["Pt", "1a", 0.1876, 0, 0.875], ["Pt", "1a", 0.4369, 0, 0.3754], ["Pt", "1a", 0.6878, 0, 0.8757], ["Pt", "1a", 0.9385, 0, 0.3754], ["Pt", "1b", 0.0622, 0.5, 0.1241], ["Pt", "1b", 0.3116, 0.5, 0.6248], ["Pt", "1b", 0.562, 0.5, 0.1241], ["Pt", "1b", 0.8136, 0.5, 0.6255], ["Ga", "1a", 0.1248, 0, 0.2497], ["Ga", "1a", 0.375, 0, 0.75], ["Ga", "1a", 0.625, 0, 0.2499], ["Ga", "1a", 0.8752, 0, 0.7503], ["Ga", "1b", 0.2499, 0.5, 0.9997], ["Ga", "1b", 0.5, 0.5, 0.5002], ["Ga", "1b", 0.75, 0.5, 0.9999], ["Ga", "1b", 1.0001, 0.5, 0.5001]], "relaxed_in": "r²SCAN", "starting_structure": "a calculated one from the Open Quantum Materials Database"}, "ground_state": {"method": "r²SCAN", "program": "our DFT code", "energy_above_hull_meV_per_atom": 0, "magnetic_order": "none"}, "notes_on_the_results": {"notes": ["The remaining notes are on the crystal's structure and ground state.", "The ground state's band edges weren't searched for again with spin–orbit coupling, so its gap with that may be too wide."]}, "run_times": {"this_property": ["Our DFT code, r²SCAN single point with density of states (24 atoms, 84 k-points, 455-point k-mesh for the density of states): 5.1 min on 16 vCPUs (Intel Xeon)."]}}